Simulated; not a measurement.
{"formula": "La2PdSn6", "space_group": "Amm2", "property": "electric field gradients and quadrupole couplings", "method": {"name": "r²SCAN", "program": "our DFT code", "known_error": "In our tests on 74 crystals, 83 quadrupole couplings of various elements lay typically 10% from the measured ones, and within 25% four times in five, though small ones can be far off."}, "notes": ["The gradients are for atoms at rest. Vzz is the tensor's principal value of largest size. A coupling is the size of eQVzz/h, for the isotope's tabulated quadrupole moment Q (Stone, IAEA, INDC(NDS)-0833, 2021). A site's number counts its element's sites in the structure's order.", "Spin–orbit coupling is left out, which can move the gradients at and beside Sn. In our tests it moved some heavy elements' by next to nothing, and Bi's in Bi₂Se₃ by over half.", "The gradient at Pd is what is left of large parts that cancel. In our repeats of gradients over 0.3 × 10²¹ V/m² that passed our other checks, our DFT code's and VASP's sizes differed by over a quarter at 3 of 36 sites of Pd and 12 of 55 of Pt."], "caution": "Some of these results are doubtful; see the notes after them.", "values": {"sites": {"La1": {"Vzz_1e21_V_per_m2": 4.08, "asymmetry": 0.74, "Vzz_axis": "along c", "isotope": "139La", "quadrupole_coupling_size_MHz": 20.3, "highest_NQR_line_MHz": 4.1}, "La2": {"Vzz_1e21_V_per_m2": 2.44, "asymmetry": 0.79, "Vzz_axis": "along a", "isotope": "139La", "quadrupole_coupling_size_MHz": 12.2, "highest_NQR_line_MHz": 2.43}, "Pd": {"Vzz_1e21_V_per_m2": -3.27, "asymmetry": 0.15, "isotope": "105Pd", "quadrupole_coupling_size_MHz": 52.2, "highest_NQR_line_MHz": 15.6}, "Sn1": {"Vzz_1e21_V_per_m2": 12.0, "asymmetry": 0.94}, "Sn2": {"Vzz_1e21_V_per_m2": 10.9, "asymmetry": 0.92}, "Sn3": {"Vzz_1e21_V_per_m2": 13.7, "asymmetry": 0.6}, "Sn4": {"Vzz_1e21_V_per_m2": -11.1, "asymmetry": 0.94}, "Sn5": {"Vzz_1e21_V_per_m2": 8.38, "asymmetry": 0.61}, "Sn6": {"Vzz_1e21_V_per_m2": -15.2, "asymmetry": 0.12}}}, "structure": {"cell": {"a": 4.524, "b": 4.503, "c": 24.327}, "sites": [["La", "2a", 0, 0, 0], ["La", "2a", 0, 0, 0.3346], ["Pd", "2b", 0.5, 0, 0.5548], ["Sn", "2a", 0, 0, 0.6139], ["Sn", "2a", 0, 0, 0.7314], ["Sn", "2b", 0.5, 0, 0.114], ["Sn", "2b", 0.5, 0, 0.2319], ["Sn", "2b", 0.5, 0, 0.4479], ["Sn", "2b", 0.5, 0, 0.874]], "relaxed_in": "r²SCAN", "starting_structure": "a calculated one from the Alexandria database"}, "ground_state": {"method": "r²SCAN", "program": "our DFT code", "energy_above_hull_meV_per_atom": 27, "magnetic_order": "none"}, "notes_on_the_results": {"notes": ["At Pd, Sn1, Sn2, Sn3, Sn4, Sn5 and Sn6, a coarser mesh of k-points may change the gradient by up to a quarter, or by 0.04 × 10²¹ V/m² where it is small.", "Where the asymmetry is near 1, Vzz's sign and axis say little.", "The remaining notes are on the crystal's structure and ground state.", "The crystal lies 27 meV per atom above another structure of this formula, one built by analogy with a form of Dy₂PdGe₆, in space group Cmce."]}, "run_times": {"this_property": ["Our DFT code, r²SCAN single point with electric field gradients, 2 runs (9 atoms): 23 s (800 k-points) and 55 s (1,600 k-points) on 16 vCPUs (AMD EPYC)."]}}